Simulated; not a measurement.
{"formula": "Hf2CrPd", "space_group": "P4/mmm", "property": "orbital make-up of the electronic states", "method": {"name": "r²SCAN, with Löwdin's projections of the states", "program": "our DFT code", "known_error": "In our tests on 61 crystals, our DFT code and VASP agreed within 0.05 eV on a centre and 1 point on a share nine times in ten, but another choice of orbitals often changes a share by 10 to 60% of itself, and typically moves a centre by 0.1 eV, or by 0.3 for an early metal's d and 0.7 for a metal's p."}, "notes": ["Our DFT code projects the states on free atoms' orbitals, made orthogonal by Löwdin's method, and our own script averages over energy, so counts and shares are approximate.", "A shell's centre is the mean energy of the middle 80% of its filled states, over all its element's atoms, and its marks are the means around their 10% and 90% points. Its count includes its share of the bonds, so a formally empty shell has one too.", "Energies are from the Fermi level, and states are counted down to −12 eV, or −17 for Hf 5d and Cr 3d. A shell may have gaps between its marks, so its centre is a mean and needn't be a level. Weight in a distant band can pull a mark far out, and the centre too.", "Densities of states are of both spins, and are converged to about 5%, except beside narrow peaks and in dips. Those at the Fermi level are averaged over about 0.1 eV, so beside a steep edge they take in its tail.", "The rest of the states lies in shells that aren't named, such as most elements' outer s, or in no orbital, as between the atoms. Most metals' empty p shells aren't projected on, so their neighbours' counts and shares take in part of that weight.", "These states are calculated without spin–orbit coupling, which would split Hf 5d.", "The remaining notes are on the crystal's structure and ground state.", "r²SCAN puts the magnetic metals Cr, Fe and Co too low in energy beside many of their compounds, so one that has been made can seem unstable, most of all where that element is among its competing phases.", "r²SCAN can give a metal moments that are too large, or that the real one lacks, and can choose the wrong order."], "structure": {"cell": {"a": 3.216, "c": 6.716}, "sites": [["Hf", "2g", 0, 0, 0.2394], ["Cr", "1c", 0.5, 0.5, 0], ["Pd", "1d", 0.5, 0.5, 0.5]], "relaxed_in": "r²SCAN", "starting_structure": "a calculated one from the Alexandria database"}, "values": {"filled_shells": {"Hf 5d": {"electrons_per_atom": 3.0, "centre_eV": -2.37, "lower_mark_eV": -4.8, "upper_mark_eV": -0.5}, "Cr 3d": {"electrons_per_atom": 5.2, "centre_eV": -1.75, "lower_mark_eV": -3.1, "upper_mark_eV": -0.6}, "Pd 4d": {"electrons_per_atom": 9.2, "centre_eV": -4.07, "lower_mark_eV": -5.1, "upper_mark_eV": -2.4}}, "states_at_the_fermi_level_per_eV_per_atom": 0.67, "mean_states_per_eV_per_atom_in_ranges_from_the_fermi_level": {"−1.5 to 0 eV": 0.8, "−0.3 to 0 eV": 0.66, "0 to 0.3 eV": 0.76, "0 to 1.5 eV": 0.88}, "shares_at_the_fermi_level_percent": {"Hf 5d": 41, "Cr 3d": 33, "Pd 4d": 7, "the rest": 18}, "states_at_the_fermi_level_per_eV_per_atom_of_its_element": {"Hf 5d": 0.55, "Cr 3d": 0.89, "Pd 4d": 0.2}}, "ground_state": {"method": "r²SCAN", "program": "our DFT code", "energy_above_hull_meV_per_atom": 97, "magnetic_order": "ferromagnetic"}, "repeats": [{"of": "the analysis of the shells", "report": ["Our own script projected VASP's r²SCAN states of our DFT code's structure on free atoms' orbitals, made orthogonal by Löwdin's method, so counts and shares are approximate.", "Filled states per atom, of the shells that this analysis covers, with their centre, and in brackets their mean energies around the 10% and the 90% mark: Hf 5d, 3.0 electrons at −2.37 eV (−4.75 to −0.51); Cr 3d, 5.2 electrons at −1.75 eV (−3.09 to −0.56); Pd 4d, 9.2 electrons at −4.06 eV (−5.04 to −2.41).", "Energies are from the Fermi level, and states are counted down to −12 eV, or −17 for Hf 5d and Cr 3d. A shell may have gaps between its marks, and a little weight in a distant band can pull either one far out."]}, {"of": "the analysis of the Fermi level", "report": ["Our own script projected VASP's r²SCAN states of our DFT code's structure on free atoms' orbitals, made orthogonal by Löwdin's method, so counts and shares are approximate.", "States at the Fermi level, per eV and per atom of each element: Hf 5d 0.554, Cr 3d 0.890 and Pd 4d 0.200. So the states there are 41% Hf 5d, 33% Cr 3d, 7% Pd 4d and 18% in other orbitals.", "All the states, of both spins, per eV and atom: 0.669 at the Fermi level. Below it they average 0.662 over 0.3 eV and 0.802 over 1.5 eV, and above it 0.764 and 0.882.", "Within 1.5 eV of the Fermi level, and averaged over about 0.1 eV, that density is highest (1.53) at the lower end of that range. It is lowest (0.58) at −1.00 eV."]}], "notes_on_the_results": {"notes": ["Within 1.5 eV of the Fermi level the density of states, per eV and atom and averaged over about 0.1 eV, is highest (1.53) at the lower end of that range. Within 1.5 eV of the Fermi level it is lowest (0.58) at −1.00 eV."]}, "run_times": {"this_property": ["Our DFT code, r²SCAN single point with density of states (4 atoms, 726 k-points, 4,000-point k-mesh for the density of states, spin-polarised): 74 s on 4 vCPUs (AMD EPYC)."]}}